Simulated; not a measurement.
{"formula": "SrY2Rh9", "space_group": "R-3m", "property": "plasma frequency and Fermi velocity", "method": {"name": "r²SCAN", "program": "The DFT code and BoltzTraP2 26.3.1", "known_error": "In our tests on 28 metals, its plasma frequencies missed the measured ones by 13% in the median and were mostly too high, most of all in the magnets Fe and FeSn, at 1.7 and 2.6 times the measured."}, "notes": ["BoltzTraP2 interpolated the bands from 290 irreducible k-points. The sums over the Fermi surface are at 300 K, without spin–orbit coupling. The plasma frequency is Drude's, unscreened. All electrons are taken to have one mean free path λ, which isn't calculated. Correlations that make electrons heavier are left out."], "values": {"plasma_frequency_eV": 3.55, "rms_fermi_velocity_1e5_m_per_s": 2.98, "resistivity_times_mean_free_path_1e-16_ohm_m2": 12.8, "lowest_plasma_frequency_eV": 3.05, "highest_plasma_frequency_eV": 3.78, "resistivity_times_mean_free_path_along_best_axis_1e-16_ohm_m2": 12.1, "resistivity_times_mean_free_path_along_worst_axis_1e-16_ohm_m2": 14.5}, "structure": {"cell": {"a": 5.282, "c": 25.943}, "sites": [["Sr", "3a", 0, 0, 0], ["Y", "6c", 0, 0, 0.1385], ["Rh", "3b", 0, 0, 0.5], ["Rh", "6c", 0, 0, 0.3325], ["Rh", "18h", 0.167, 0.833, 0.2504]], "relaxed_in": "r²SCAN", "starting_structure": "a calculated one from the Alexandria database"}, "ground_state": {"method": "r²SCAN", "program": "dft", "energy_above_hull_meV_per_atom": 0, "magnetic_order": "none"}, "notes_on_the_results": {"notes": ["The plasma frequency is 3.78 eV in the ab plane and 3.05 along c, with a root mean square of 3.55. On their own k-mesh, these sums have 0.95 states per eV and atom at the Fermi level.", "The resistivity times λ is 12.1 × 10⁻¹⁶ Ω m² in the ab plane and 14.5 along c, with a harmonic mean of 12.8."]}, "run_times": {"this_property": ["r²SCAN single point with band energies (12 atoms, 256 k-points, bands at 48 k-points): 22 s on 4 vCPUs (AMD EPYC).", "r²SCAN single point with band energies, 4 runs (12 atoms, 256 k-points): from 12 s (bands at 132 k-points) to 26 s (bands at 320 k-points) on 16 vCPUs (AMD EPYC), summing to 82 s.", "BoltzTraP2, band interpolation and Boltzmann transport, 3 runs (12 atoms, 10 bands): from 5 s (132 irreducible k-points) to 6 s (48 irreducible k-points) on 4 vCPUs (Intel Xeon), summing to 16 s.", "Together these used 24 vCPU-minutes."]}}